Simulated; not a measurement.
{"formula": "Mg3CuGa12", "space_group": "P4/mmm", "property": "electric field gradients and quadrupole couplings", "method": {"name": "r²SCAN", "program": "dft", "known_error": "In our tests on 74 crystals, 83 quadrupole couplings of various elements lay typically 10% from the measured ones, and within 25% four times in five, though small ones can be far off."}, "caution": "Some of these results are doubtful; see the notes after them.", "values": {"sites": null}, "structure": {"cell": {"a": 4.093, "c": 16.462}, "sites": [["Mg", "1a", 0, 0, 0], ["Mg", "2g", 0, 0, 0.2571], ["Cu", "1b", 0, 0, 0.5], ["Ga", "1c", 0.5, 0.5, 0], ["Ga", "1d", 0.5, 0.5, 0.5], ["Ga", "2h", 0.5, 0.5, 0.2539], ["Ga", "4i", 0, 0.5, 0.1282], ["Ga", "4i", 0, 0.5, 0.3865]], "relaxed_in": "r²SCAN", "starting_structure": "a calculated one from the Alexandria database"}, "ground_state": {"method": "r²SCAN", "program": "dft", "energy_above_hull_meV_per_atom": 110, "magnetic_order": "none"}, "notes_on_the_results": {"notes": ["The gradients are for atoms at rest. Vzz is the tensor's principal value of largest size, in 10²¹ V/m², and η its asymmetry. C_Q is the size of eQVzz/h, for ⁶³Cu, which has spin 3/2 and Q = −220 mb (Stone, IAEA, INDC(NDS)-0833, 2021). A site's number counts its element's sites in the structure's order. None is given as a value, since a gradient at Cu didn't settle.", "The gradient at Cu didn't settle, since its Vzz of about −0.08 changes by 0.17 on a coarser mesh of k-points.", "Vzz at other sites: Mg1 under 0.005 in size, Mg2 +0.14, Ga1 +3.30, Ga2 −1.37, Ga3 +2.95, Ga4 +2.17, Ga5 +1.49.", "At another element's site that isn't called unsure, a coarser mesh of k-points may change the gradient by up to a quarter, or by 0.04 × 10²¹ V/m² where it is small."]}, "run_times": {"this_property": ["r²SCAN single point with electric field gradients (16 atoms, 676 k-points): 10 s on 16 vCPUs (AMD EPYC).", "r²SCAN single point with electric field gradients (16 atoms, 324 k-points): 43 s on 4 vCPUs (Intel Xeon).", "Together these used 5.5 vCPU-minutes."]}}